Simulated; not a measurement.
{"series": "Responses to fields and strains: Fluorite oxides with 2 Sc on cation sites and 2 F on anion sites, in a cell of 32 formula units, stress-free", "what_changes": "the host", "about": "These values are gathered from the members' own records, and the series may have further members that aren't given here. A pair of members is compared in the methods that have both. The methods disagree on it if two put it in opposite orders, each by more than any stated margin, and it's otherwise too close to tell if one is within that margin. Signs are counted likewise. A percentage is null where the mean size is within the margin. Agreement between methods doesn't show that they're right.", "quantities": [{"quantity": "the polar phase's mean static permittivity", "methods_and_checks": ["DFT, for one domain at 0 K, from structures that the learned potential PET-MAD proposed. Each functional has its own relaxations. Against measurements, the static permittivity of stress-free cells in r²SCAN+rVV10 had errors of −31 to +145% (8 values) in HfO2 and its alloys and −11 to +27% (6 values) in ZrO2 and its alloys."], "members": [{"member": "Hf0.5Zr0.5O2", "r²SCAN+rVV10": 22.2, "r²SCAN": 23.0, "PBEsol": 23.6, "LDA": 22.1, "HSE06": 22.1}, {"member": "HfO2", "r²SCAN+rVV10": 20.5, "r²SCAN": 21.1, "PBEsol": 21.8, "LDA": 20.6, "HSE06": 20.3}, {"member": "ZrO2", "r²SCAN+rVV10": 24.2, "r²SCAN": 24.9, "PBEsol": 25.5, "LDA": 23.8, "HSE06": 24.0}], "agreement": {"margin": 0.2, "all methods": {"on_each_member's_sign": {"agree": 3, "disagree": 0}, "on_each_pair's_order": {"agree": 3, "disagree": 0}}, "r²SCAN against r²SCAN+rVV10": {"on_each_member's_sign": {"agree": 3, "disagree": 0}, "on_each_pair's_order": {"agree": 3, "disagree": 0}, "mean_difference": 0.7, "mean_absolute_difference_as_percent_of_the_mean_size": 3.1, "mean_absolute_difference_in_changes_between_members_as_percent_of_their_mean_size": 5.4}, "PBEsol against r²SCAN+rVV10": {"on_each_member's_sign": {"agree": 3, "disagree": 0}, "on_each_pair's_order": {"agree": 3, "disagree": 0}, "mean_difference": 1.33, "mean_absolute_difference_as_percent_of_the_mean_size": 6.0, "mean_absolute_difference_in_changes_between_members_as_percent_of_their_mean_size": 2.7}, "LDA against r²SCAN+rVV10": {"on_each_member's_sign": {"agree": 3, "disagree": 0}, "on_each_pair's_order": {"agree": 3, "disagree": 0}, "mean_difference": -0.133, "mean_absolute_difference_as_percent_of_the_mean_size": 0.9, "mean_absolute_difference_in_changes_between_members_as_percent_of_their_mean_size": 13.5}, "HSE06 against r²SCAN+rVV10": {"on_each_member's_sign": {"agree": 3, "disagree": 0}, "on_each_pair's_order": {"agree": 3, "disagree": 0}, "mean_difference": -0.167, "mean_absolute_difference_as_percent_of_the_mean_size": 0.7, "mean_absolute_difference_in_changes_between_members_as_percent_of_their_mean_size": 2.7}}}, {"quantity": "the polar phase's e33, in C/m²", "methods_and_checks": ["DFT, for one domain at 0 K, from structures that the learned potential PET-MAD proposed. Each functional has its own relaxations. Signs are for an axis along the polarisation, as counted from the fluorite structure. This quantity wasn't checked against measurements in HfO2 or ZrO2."], "members": [{"member": "Hf0.5Zr0.5O2", "r²SCAN+rVV10": -1.39, "r²SCAN": -1.26, "PBEsol": -1.32, "LDA": -1.49, "HSE06": -1.24}, {"member": "HfO2", "r²SCAN+rVV10": -1.3, "r²SCAN": -1.19, "PBEsol": -1.25, "LDA": -1.37, "HSE06": -1.22}, {"member": "ZrO2", "r²SCAN+rVV10": -1.51, "r²SCAN": -1.34, "PBEsol": -1.42, "LDA": -1.62, "HSE06": -1.29}], "agreement": {"margin": 0.015, "all methods": {"on_each_member's_sign": {"agree": 3, "disagree": 0}, "on_each_pair's_order": {"agree": 3, "disagree": 0}}, "r²SCAN against r²SCAN+rVV10": {"on_each_member's_sign": {"agree": 3, "disagree": 0}, "on_each_pair's_order": {"agree": 3, "disagree": 0}, "mean_difference": 0.137, "mean_absolute_difference_as_percent_of_the_mean_size": 9.8, "mean_absolute_difference_in_changes_between_members_as_percent_of_their_mean_size": 28.6}, "PBEsol against r²SCAN+rVV10": {"on_each_member's_sign": {"agree": 3, "disagree": 0}, "on_each_pair's_order": {"agree": 3, "disagree": 0}, "mean_difference": 0.07, "mean_absolute_difference_as_percent_of_the_mean_size": 5.0, "mean_absolute_difference_in_changes_between_members_as_percent_of_their_mean_size": 19.0}, "LDA against r²SCAN+rVV10": {"on_each_member's_sign": {"agree": 3, "disagree": 0}, "on_each_pair's_order": {"agree": 3, "disagree": 0}, "mean_difference": -0.0933, "mean_absolute_difference_as_percent_of_the_mean_size": 6.7, "mean_absolute_difference_in_changes_between_members_as_percent_of_their_mean_size": 19.0}, "HSE06 against r²SCAN+rVV10": {"on_each_member's_sign": {"agree": 3, "disagree": 0}, "on_each_pair's_order": {"agree": 3, "disagree": 0}, "mean_difference": 0.15, "mean_absolute_difference_as_percent_of_the_mean_size": 10.7, "mean_absolute_difference_in_changes_between_members_as_percent_of_their_mean_size": 66.7}}}, {"quantity": "the polar phase's d33 with its plane clamped, in pm/V", "methods_and_checks": ["DFT, for one domain at 0 K, from structures that the learned potential PET-MAD proposed. Each functional has its own relaxations. Signs are for an axis along the polarisation, as counted from the fluorite structure. This quantity wasn't checked against measurements in HfO2 or ZrO2."], "members": [{"member": "Hf0.5Zr0.5O2", "r²SCAN+rVV10": -3.6, "r²SCAN": -3.22, "PBEsol": -3.55, "LDA": -3.85, "HSE06": -3.11}, {"member": "HfO2", "r²SCAN+rVV10": -3.23, "r²SCAN": -2.94, "PBEsol": -3.23, "LDA": -3.42, "HSE06": -2.98}, {"member": "ZrO2", "r²SCAN+rVV10": -4.05, "r²SCAN": -3.58, "PBEsol": -3.93, "LDA": -4.35, "HSE06": -3.3}], "agreement": {"margin": 0.05, "all methods": {"on_each_member's_sign": {"agree": 3, "disagree": 0}, "on_each_pair's_order": {"agree": 3, "disagree": 0}}, "r²SCAN against r²SCAN+rVV10": {"on_each_member's_sign": {"agree": 3, "disagree": 0}, "on_each_pair's_order": {"agree": 3, "disagree": 0}, "mean_difference": 0.38, "mean_absolute_difference_as_percent_of_the_mean_size": 10.5, "mean_absolute_difference_in_changes_between_members_as_percent_of_their_mean_size": 22.0}, "PBEsol against r²SCAN+rVV10": {"on_each_member's_sign": {"agree": 3, "disagree": 0}, "on_each_pair's_order": {"agree": 3, "disagree": 0}, "mean_difference": 0.0567, "mean_absolute_difference_as_percent_of_the_mean_size": 1.6, "mean_absolute_difference_in_changes_between_members_as_percent_of_their_mean_size": 14.6}, "LDA against r²SCAN+rVV10": {"on_each_member's_sign": {"agree": 3, "disagree": 0}, "on_each_pair's_order": {"agree": 3, "disagree": 0}, "mean_difference": -0.247, "mean_absolute_difference_as_percent_of_the_mean_size": 6.8, "mean_absolute_difference_in_changes_between_members_as_percent_of_their_mean_size": 13.4}, "HSE06 against r²SCAN+rVV10": {"on_each_member's_sign": {"agree": 3, "disagree": 0}, "on_each_pair's_order": {"agree": 3, "disagree": 0}, "mean_difference": 0.497, "mean_absolute_difference_as_percent_of_the_mean_size": 13.7, "mean_absolute_difference_in_changes_between_members_as_percent_of_their_mean_size": 61.0}}}, {"quantity": "the tetragonal phase's mean static permittivity", "methods_and_checks": ["DFT, for one domain at 0 K, from structures that the learned potential PET-MAD proposed. Each functional has its own relaxations. Against measurements, the static permittivity of stress-free cells in r²SCAN+rVV10 had errors of −31 to +145% (8 values) in HfO2 and its alloys and −11 to +27% (6 values) in ZrO2 and its alloys."], "members": [{"member": "Hf0.5Zr0.5O2", "note": "Its own record lists a doubt. In r²SCAN+rVV10 the tetragonal cell would deform if it were wholly free, so its permittivity is only that of a held cell. The other methods weren't tested for that.", "PBEsol": 61.0, "LDA": 47.3, "HSE06": 61.5}, {"member": "HfO2", "r²SCAN+rVV10": 68.0, "r²SCAN": 89.1, "PBEsol": 72.0, "LDA": 63.1, "HSE06": 68.6}, {"member": "ZrO2", "r²SCAN+rVV10": 48.6, "r²SCAN": 55.5, "PBEsol": 52.3, "LDA": 40.6, "HSE06": 52.1}]}, {"quantity": "the monoclinic phase's mean static permittivity", "methods_and_checks": ["DFT, for one domain at 0 K, from structures that the learned potential PET-MAD proposed. Each functional has its own relaxations. Against measurements, the static permittivity of stress-free cells in r²SCAN+rVV10 had errors of −31 to +145% (8 values) in HfO2 and its alloys and −11 to +27% (6 values) in ZrO2 and its alloys."], "members": [{"member": "Hf0.5Zr0.5O2", "r²SCAN+rVV10": 18.0, "r²SCAN": 18.4, "PBEsol": 19.0, "LDA": 18.0, "HSE06": 17.7}, {"member": "HfO2", "r²SCAN+rVV10": 16.9, "r²SCAN": 17.3, "PBEsol": 17.9, "LDA": 17.1, "HSE06": 16.6}, {"member": "ZrO2", "r²SCAN+rVV10": 19.2, "r²SCAN": 19.6, "PBEsol": 20.1, "LDA": 18.9, "HSE06": 18.8}], "agreement": {"margin": 0.2, "all methods": {"on_each_member's_sign": {"agree": 3, "disagree": 0}, "on_each_pair's_order": {"agree": 3, "disagree": 0}}, "r²SCAN against r²SCAN+rVV10": {"on_each_member's_sign": {"agree": 3, "disagree": 0}, "on_each_pair's_order": {"agree": 3, "disagree": 0}, "mean_difference": 0.4, "mean_absolute_difference_as_percent_of_the_mean_size": 2.2, "mean_absolute_difference_in_changes_between_members_as_percent_of_their_mean_size": 0.0}, "PBEsol against r²SCAN+rVV10": {"on_each_member's_sign": {"agree": 3, "disagree": 0}, "on_each_pair's_order": {"agree": 3, "disagree": 0}, "mean_difference": 0.967, "mean_absolute_difference_as_percent_of_the_mean_size": 5.4, "mean_absolute_difference_in_changes_between_members_as_percent_of_their_mean_size": 4.3}, "LDA against r²SCAN+rVV10": {"on_each_member's_sign": {"agree": 3, "disagree": 0}, "on_each_pair's_order": {"agree": 3, "disagree": 0}, "mean_difference": -0.0333, "mean_absolute_difference_as_percent_of_the_mean_size": 0.9, "mean_absolute_difference_in_changes_between_members_as_percent_of_their_mean_size": 21.7}, "HSE06 against r²SCAN+rVV10": {"on_each_member's_sign": {"agree": 3, "disagree": 0}, "on_each_pair's_order": {"agree": 3, "disagree": 0}, "mean_difference": -0.333, "mean_absolute_difference_as_percent_of_the_mean_size": 1.8, "mean_absolute_difference_in_changes_between_members_as_percent_of_their_mean_size": 4.3}}}]}